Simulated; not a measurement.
{"formula": "BaRh2B2", "space_group": "I4/mmm", "property": "Seebeck coefficient against doping and temperature", "of": {"carriers": "holes"}, "method": {"name": "Boltzmann equation at a constant relaxation time, on HSE06's bands with spin–orbit coupling, as our own script fitted them to its levels and r²SCAN's", "program": "The DFT code and BoltzTraP2 26.3.1", "known_error": "In our tests on five undoped semimetals at 300 K, it had the wrong sign in two, and missed the measured coefficients by 8 to 79 μV/K, while it gave another, Fe₂VAl, a false gap of about 1 eV. In later tests with the DFT code on ScAs and WSi₂, whose bands overlap by over 1 eV, it had the right signs, and missed their small coefficients by up to 7 μV/K. Our only test on a doped crystal whose bands overlap by over 0.1 eV in r²SCAN was Cu₃SbSe₄, which is really a semiconductor, and there it missed measured coefficients by up to 370 μV/K."}, "notes": ["Each mass is that of one parabolic band with as many holes and the same conductivity or Seebeck coefficient. Those are of the holes alone, and count the undoped crystal's own among them.", "The values without an axis are for grains of all orientations side by side.", "While one sign of carrier conducts, the coefficient depends on how the relaxation time changes with energy, and not on its length. The second set of values has scattering in proportion to the density of states, which in doped crystals missed measurements by more, nearly always falling short, and sometimes had the wrong sign. Among undoped semimetals it had the measured sign in CoSi, NbP, NbAs, TaAs and ScAs, but on r²SCAN's bands not in Fe₂VAl.", "Doping only moves the Fermi level in the static crystal's bands, which is crude at 10²¹ per cm³. Phonon drag and polarons are left out, and whether the crystal can be so doped or so heated isn't calculated."], "caution": "Some of these results are doubtful; see the notes after them.", "structure": {"cell": {"a": 3.909, "c": 11.441}, "sites": [["Ba", "2a", 0, 0, 0], ["Rh", "4d", 0, 0.5, 0.25], ["B", "4e", 0, 0, 0.3172]], "relaxed_in": "r²SCAN", "starting_structure": "a measured one from the Crystallography Open Database"}, "values": {"seebeck_coefficient_microvolt_per_K": null}, "ground_state": {"method": "r²SCAN", "program": "dft", "energy_above_hull_meV_per_atom": 0, "magnetic_order": "none"}, "notes_on_the_results": {"notes": ["The fit to HSE06's levels misses by more than our check allows. So the figures are only a guide, and aren't counted as this crystal's values.", "The bands are r²SCAN's, corrected by a fit to HSE06's own levels at 102 k-points. Near the edges the fit misses a point that is left out of it by about 32 meV, on average.", "The bands have an overlap of 0.88 eV, against an overlap of 0.95 eV in r²SCAN with spin–orbit coupling. A narrow gap or an overlap can change much with the method, and these results with it.", "Within 0.3 eV of their top, the valence bands have maxima at the zone-boundary point k = (0, 0, 1) (one valley), at the zone-boundary point k = (0, 0, 1) (one valley, 0.11 eV lower), at a point near k = (0.46, 0.02, 0) (4 valleys, 0.16 eV lower) and at a point near k = (0.5, 0.12, 0.5) (8 valleys, 0.30 eV lower). Here k is in the reciprocal axes of the conventional cell. Valleys with a barrier of under 15 meV between them count as one.", "BoltzTraP2 interpolated the bands from 821 k-points that symmetry leaves distinct, and misses further points in and around the overlap by about 3 meV.", "If the real crystal has a gap, even HSE06 may leave it too narrow or closed, since the structure was relaxed without one, which can move the bonds that set it.", "The undoped crystal's own electrons and holes change the coefficient by 10 μV/K or more up to 10²¹ per cm³ at 300 K, up to 10²¹ at 600 K and up to 10²¹ at 900 K, and the second set's often at heavier doping and lower temperature too. Those values hang on the overlap, and on giving electrons and holes the same relaxation time.", "The undoped values hang on the overlap, and the coefficient above all on the assumption that electrons and holes have the same relaxation time.", "The highest power factor is sought among the dopings of 10¹⁷ to 10²¹ per cm³ that give the coefficient the carriers' own sign, and leave the Fermi level within 0.5 eV of the overlap. At 300 and 900 K it is still rising at one of those limits. At 300, 600 and 900 K its coefficient is under 100 μV/K in size, so the carriers' own conduction of heat would leave a poor thermoelectric.", "The remaining notes are on the crystal's structure and ground state.", "Learned potentials relaxed some other structures of this formula and put them higher, and DFT didn't calculate them, so one may still be lower."]}, "run_times": {"this_property": ["r²SCAN+SOC single point with band energies, 9 runs (5 atoms, 576 k-points): from 9 s (bands at 26 k-points) to 19 s (bands at 137 k-points) on 16 vCPUs (AMD EPYC), summing to 2.0 min.", "r²SCAN+SOC single point with band energies, 2 runs (5 atoms, 576 k-points): 15 s (bands at 5 k-points) and 16 s (bands at 14 k-points) on 4 vCPUs (AMD EPYC).", "Gaussian-process model of a hybrid's correction to the bands, 5 runs: 2 s each on 4 vCPUs (AMD EPYC), summing to 10 s.", "HSE06+SOC single point with band energies, 4 runs (5 atoms, 72 k-points, light settings): from 3.5 min (bands at 20 k-points) to 5.4 min (bands at 28 k-points) on 16 vCPUs (AMD EPYC), summing to 16 min.", "BoltzTraP2, band interpolation and Boltzmann transport (5 atoms, 6 bands, 821 irreducible k-points): 42 s on 4 vCPUs (AMD EPYC).", "BoltzTraP2, band interpolation and search for valleys (5 atoms, 6 bands, 821 irreducible k-points): 37 s on 4 vCPUs (AMD EPYC).", "Together these used 5.0 vCPU-hours."]}}